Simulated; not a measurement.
{"formula": "Cu6Hg3Sb4S12", "space_group": "R3", "property": "orbital make-up of the electronic states", "method": {"name": "r²SCAN, with Löwdin's projections of the states", "program": "our DFT code", "known_error": "In our tests on 61 crystals, our DFT code and VASP agreed within 0.05 eV on a centre and 1 point on a share nine times in ten, but another choice of orbitals often changes a share by 10 to 60% of itself, and typically moves a centre by 0.1 eV, or by 0.3 for an early metal's d and 0.7 for a metal's p."}, "notes": ["Our DFT code projects the states on free atoms' orbitals, made orthogonal by Löwdin's method, and our own script averages over energy, so counts and shares are approximate.", "A shell's centre is the mean energy of the middle 80% of its filled states, over all its element's atoms, and its marks are the means around their 10% and 90% points. Its count includes its share of the bonds, so a formally empty shell has one too.", "Energies are from the valence-band top, and states are counted down to −12 eV, or −17 for Hg 5d, Sb 5s, Sb 5p and S 3p. A shell may have gaps between its marks, so its centre is a mean and needn't be a level. Weight in a distant band can pull a mark far out, and the centre too.", "The shares of the highest filled and the lowest empty state are means over any states that are degenerate with them. Those within 0.3 eV can differ, since a flatter band nearby can outweigh that state.", "These states are calculated without spin–orbit coupling, which would split Hg 5d and Sb 5p.", "The remaining notes are on the crystal's structure and ground state.", "r²SCAN puts Cu's and Ag's filled d levels too high, so such a compound's gap is typically 0.6 to 1.1 eV too narrow, and can close."], "caution": "Some of these results are doubtful; see the notes after them.", "structure": {"cell": {"a": 14.076, "c": 9.511}, "sites": [["Cu", "9b", 0.0305, 0.4386, 0], ["Cu", "9b", 0.0512, 0.8931, 0.6725], ["Hg", "9b", 0.106, 0.7443, 0.0066], ["Sb", "3a", 0, 0, 0.3059], ["Sb", "9b", 0.1657, 0.049, 0.9954], ["S", "9b", 0.027, 0.4236, 0.759], ["S", "9b", 0.0623, 0.8864, 0.4304], ["S", "9b", 0.1047, 0.764, 0.7312], ["S", "9b", 0.1899, 0.0612, 0.7392]], "relaxed_in": "r²SCAN", "starting_structure": "a calculated one from the Materials Project"}, "values": {"filled_shells": {"Cu 3d": {"electrons_per_atom": 9.7, "centre_eV": -2.06, "lower_mark_eV": -4.0, "upper_mark_eV": -0.9}, "Hg 5d": {"electrons_per_atom": 10.0, "centre_eV": -7.52, "lower_mark_eV": -7.8, "upper_mark_eV": -5.9}, "Sb 5s": {"electrons_per_atom": 1.8, "centre_eV": -9.53, "lower_mark_eV": -14.9, "upper_mark_eV": -2.9}, "Sb 5p": {"electrons_per_atom": 2.6, "centre_eV": null, "lower_mark_eV": null, "upper_mark_eV": -1.5}, "S 3p": {"electrons_per_atom": 4.8, "centre_eV": -4.1, "lower_mark_eV": -6.9, "upper_mark_eV": -1.2}}, "shares_within_0.3_eV_of_the_valence_band_top_percent": {"S 3p": 46, "Cu 3d": 45, "Sb 5p": 3, "Sb 5s": 1, "Hg 5d": 1, "the rest": 4}, "shares_within_0.3_eV_of_the_conduction_band_bottom_percent": {"S 3p": 28, "Sb 5p": 13, "Cu 3d": 7, "Sb 5s": 3, "the rest": 48}, "shares_of_the_highest_filled_state_percent": {"S 3p": 50, "Cu 3d": 42, "Sb 5p": 3, "Sb 5s": 1, "Hg 5d": 1, "the rest": 3}, "shares_of_the_lowest_empty_state_percent": {"S 3p": 19, "Sb 5p": 15, "Cu 3d": 4, "Sb 5s": 4, "the rest": 59}}, "ground_state": {"method": "r²SCAN", "program": "our DFT code", "energy_above_hull_meV_per_atom": 16, "magnetic_order": "none"}, "notes_on_the_results": {"notes": ["Part of Sb 5p lies far down, among the s bands, which pull its lower mark down to −12.4 eV, and can pull its centre too, which comes out at −4.98 eV, so neither is given as a value.", "The rest of the states lies in shells that aren't named, such as most elements' outer s, or in no orbital, as between the atoms. At the conduction-band bottom it is so large that the named shells are a poor description. Most metals' empty p shells aren't projected on, so their neighbours' counts and shares take in part of that weight.", "The remaining notes are on the crystal's structure and ground state.", "The ground state's band edges weren't searched for again with spin–orbit coupling, so its gap with that may be too wide."]}, "run_times": {"this_property": ["Our DFT code, r²SCAN single point with density of states (25 atoms, 4×4×4 k-mesh, 8×8×8 k-mesh for the density of states): 2.4 min on 16 vCPUs (AMD EPYC)."]}}